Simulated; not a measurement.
{"formula": "Cu2CrSe4", "space_group": "I-42m", "property": "one free layer's structure and bands, and the energy to peel it off the crystal", "method": {"name": "r²SCAN+rVV10, with HSE06 for the gap that is marked so", "program": "dft", "known_error": "In our tests its exfoliation energies lay within the wide scatter of measurements for three crystals and 35% under the one measurement for a fourth, the gaps of 11 monolayers were on average a fifth narrower than tunnelling spectra give on a substrate (which itself narrows them), and the ionisation energies of three dichalcogenides were within 0.15 eV of the usual values on a substrate, so that with the narrow gaps their affinities came out 0.4 to 0.6 eV too large, while wide-gap BN's ionisation energy was 1.5 eV too small. Those tests were all without HSE06."}, "notes": ["The layer's values leave out spin–orbit coupling.", "The shortest contact between the crystal's layers is Se–Se.", "The layer was relaxed with about 14 Å of vacuum between its images, keeping its symmetry, and wasn't tested for distortions or unstable vibrations. Its cell is converged to about 0.3% by its stress, with any steps made between relaxations in fixed cells.", "The space group and the ground state are the bulk crystal's, as are the sizes of the errors in the later notes, though their warnings about the method hold for the layer too.", "The remaining notes are on the crystal's structure and ground state.", "r²SCAN+rVV10 puts Cu's and Ag's filled d levels too high, so such a compound's gap is typically 0.6 to 1.1 eV too narrow, and can close."], "caution": "Some of these results are doubtful; see the notes after them.", "structure": {"free_layer": {"layer_group_in_its_standard_setting": "p-42m", "cell": {"a": 5.379, "b": 5.379, "gamma": 90.0}, "columns": ["element", "x", "y", "height_Å"], "atoms": [["Cu", 0.0, 0.5, 0.0], ["Cu", 0.5, 0.0, 0.0], ["Cr", 0.5, 0.5, 0.0], ["Se", 0.2655, 0.7345, -1.388], ["Se", 0.7345, 0.2655, -1.388], ["Se", 0.2655, 0.2655, 1.388], ["Se", 0.7345, 0.7345, 1.388]], "relaxed_in": "r²SCAN+rVV10"}, "bulk_crystal": {"cell": {"a": 5.379, "c": 10.548}, "sites": [["Cu", "4c", 0, 0.5, 0], ["Cr", "2a", 0, 0, 0], ["Se", "8i", 0.2344, 0.2344, 0.132]], "relaxed_in": "r²SCAN+rVV10", "starting_structure": "a guess, made by putting other elements into another crystal's structure, and relaxing or resizing it with learned potentials"}}, "values": {"exfoliation_energy_meV_per_Å2": 23.3, "exfoliation_energy_meV_per_atom": 96, "layer_band_gap_eV": 0.27, "layer_gap_is_direct": false, "layer_least_direct_gap_eV": 0.66, "layer_valence_top_at": "M", "layer_conduction_bottom_at": "Γ", "layer_band_gap_hse06_eV": 0.97, "layer_ionisation_energy_eV": 5.1, "layer_electron_affinity_eV": 4.83, "layer_magnetic_order": "none", "layer_thickness_between_outermost_nuclei_Å": 2.78, "layer_strain_when_freed_percent": 0.0, "layer_spacing_in_the_crystal_Å": 5.27, "shortest_contact_between_layers_Å": 3.67}, "ground_state": {"method": "r²SCAN+rVV10", "program": "dft", "energy_above_hull_meV_per_atom": 144, "magnetic_order": "none"}, "notes_on_the_results": {"notes": ["Where the edges lie is less sure than the gap, since other valleys may come close.", "In HSE06, by the DFT code, at the same positions and without spin–orbit coupling, the layer's gap is 0.97 eV, indirect by 0.39 eV. The crystal's gap in HSE06 is 0.87 eV."]}, "run_times": {"this_property": ["r²SCAN+rVV10 single point, 9 runs (7 atoms): from 14 s (36 k-points, cell with vacuum) to 49 s (252 k-points) on 4 vCPUs (AMD EPYC), summing to 4.0 min.", "r²SCAN+rVV10 relaxation in a fixed cell, 2 runs (7 atoms, 36 k-points, cell with vacuum): 15 s (3 steps) and 19 s (4 steps) on 4 vCPUs (AMD EPYC).", "r²SCAN+rVV10 single point with band energies, 2 runs (7 atoms, 36 k-points, cell with vacuum): 23 s (bands at 12 k-points) and 40 s (bands at 40 k-points) on 4 vCPUs (AMD EPYC).", "HSE06 single point with band energies, 2 runs (7 atoms): 50 s (5×5×5 k-mesh, bands at 3 k-points) and 54 s (36 k-points, bands at 2 k-points) on 16 vCPUs (AMD EPYC).", "HSE06 single point, 2 runs (7 atoms): 50 s (5×5×5 k-mesh) and 96 s (36 k-points) on 16 vCPUs (AMD EPYC).", "Together these used 89 vCPU-minutes."]}}